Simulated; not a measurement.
{"formula": "Sc2CoZn16", "space_group": "R3m", "property": "magnetic ground state among collinear orders", "method": {"name": "r²SCAN", "program": "dft", "known_error": "On metals of V to Ni other than oxides and halides in our tests, it told rightly whether a magnet has a net moment or is an antiferromagnet in 82 of 96, made strong magnets' net moments 14% too large on average, and gave moments to 13 of 22 that have no magnetic order. Its competing phases and elements may have used any of our builds. Put on one zero, their energies agreed within 0.13 meV per atom in nine of ten, but about one magnetic run in fifty ended in another state."}, "notes": ["The moments are spins alone, and a site's is that within a sphere whose radius is about 0.4 of its atom's shortest bond.", "A label such as Sc1 counts that element's sites, in the structure's order.", "r²SCAN puts the magnetic metals Cr, Fe and Co too low in energy beside many of their compounds, so one that has been made can seem unstable, most of all where that element is among its competing phases.", "Plain r²SCAN's moments in the antiferromagnetic metals that we tested were about right where the measured ones are large, but 1 to 2 μB too high where those are about 2 μB or less. Plain r²SCAN also gives moments, small or large, to many metals that have no magnetic order."], "caution": "Some of these results are doubtful; see the notes after them.", "structure": {"cell": {"a": 8.705, "c": 12.808}, "sites": [["Sc", "3a", 0, 0, 0], ["Sc", "3a", 0, 0, 0.3409], ["Co", "3a", 0, 0, 0.5678], ["Zn", "3a", 0, 0, 0.7663], ["Zn", "9b", 0.1619, 0.8381, 0.4982], ["Zn", "9b", 0.1637, 0.8363, 0.1481], ["Zn", "9b", 0.1731, 0.8269, 0.8484], ["Zn", "18c", 0.0376, 0.3706, 0.3311]], "relaxed_in": "r²SCAN", "starting_structure": "a calculated one from the Alexandria database"}, "values": {"magnetic_order": "antiferromagnetic", "kind_of_order_is_decided_in_this_method": true, "net_moment_μB_per_formula_unit": 0.0, "site_moments_μB": {"Sc1": [0.08, -0.08], "Sc2": [0.04, -0.04], "Co": [1.67, -1.67]}, "list_of_orders": [{"order": "the ground state's order (spins opposed in all of the Co–Co pairs at 6.59 Å)", "energy_meV_per_magnetic_atom": -22}, {"order": "spins opposed in 1/3 of the Co–Co pairs at 6.59 Å", "energy_meV_per_magnetic_atom": -13.2}, {"order": "spins opposed in 2/3 of the Co–Co pairs at 6.59 Å", "energy_meV_per_magnetic_atom": -7.5}, {"order": "parallel spins", "energy_meV_per_magnetic_atom": 0}]}, "ground_state": {"method": "r²SCAN", "program": "dft", "energy_above_hull_meV_per_atom": 26}, "notes_on_the_results": {"notes": ["By their coarse meshes of k-points, the list's energies can be several meV off.", "Spins are opposed in all of the Co–Co pairs at 6.59 Å and in none at 8.70 Å. The spins form alternating (001) layers, 4.3 Å apart. With its spins parallel, the net moment is 1.51 μB per formula unit, which counts the spin outside the spheres too.", "This is the lowest state found from five collinear starts. The list's distances and energies, per Co, are from rougher runs with fewer k-points, on the structure relaxed from parallel spins. With the full k-points, and relaxed only where that promised a gain, this state lies 21 meV per Co below parallel spins. Relaxing this order promised next to no gain, so its structure is the one to which the parallel start relaxed. The list leaves out the state without moments, which lies at +302."]}}